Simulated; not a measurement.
{"material": "amorphous Ge₄₁As₂₅Se₃₄", "nominal_atomic_percent": {"As": 25.0, "Ge": 41.0, "Se": 34.0}, "how_its_cells_were_made": "A learned potential (a NEP) cooled 6 melts of about 100 atoms (starting temperature 1200 K) at 0.7 K/ps, under 0.3 GPa, and another, PET-MAD, annealed them. VASP, in r²SCAN+rVV10 without spin, then relaxed each glass's atoms and volume at 0 K. The melts were cooled under a load, which was chosen to bring six trial glasses near their measured densities. So fast a quench leaves more disorder than a real glass has, and the composition may really crystallise or unmix.", "cell": "Number 5 of 6. One cell's values scatter about the glass's.", "atoms_in_the_cell": {"As": 24, "Ge": 40, "Se": 33}, "structure": {"method": "A learned potential's quench, last relaxed in r²SCAN+rVV10 by our DFT code.", "cubic_cell_side_angstrom": 13.572, "positions_angstrom": {"As": [[13.33, 4.04, 4.96], [11.23, 3.54, 3.74], [3.56, 12.94, 11.45], [0.14, 1.66, 5.42], [7.13, 0.33, 10.08], [4.29, 2.75, 10.06], [7.34, 3.84, 2.86], [8.06, 5.6, 6.15], [11.16, 9.25, 1.43], [10.93, 6.23, 7.84], [12.25, 6.97, 9.82], [4.81, 6.86, 6.69], [7.08, 7.85, 6.79], [6.07, 0.6, 7.82], [4.94, 10.96, 11.67], [5.34, 1.07, 11.57], [11.51, 0.89, 6.31], [8.18, 6.04, 3.74], [12.78, 12.08, 12.18], [10.08, 2.84, 5.87], [12.99, 2.98, 8.82], [5.38, 0.96, 4.43], [1.34, 2.05, 7.54], [8.42, 0.29, 7.05]], "Ge": [[6.86, 8.36, 3.26], [6.36, 10.21, 0.06], [0.28, 3.72, 13.23], [6.99, 11.45, 10.47], [10.69, 5.95, 3.74], [1.02, 13.43, 8.71], [5.36, 3.4, 4.32], [4.93, 4.4, 11.73], [10.39, 11.91, 11.52], [3.86, 7.87, 1.54], [11.4, 7.83, 5.5], [11.09, 13.22, 4.19], [8.87, 9.86, 2.38], [0.23, 5.15, 9.51], [2.96, 11.94, 1.15], [11.36, 6.81, 1.47], [11.87, 4.13, 6.97], [5.81, 4.6, 6.45], [6.15, 4.86, 0.97], [13.03, 0.46, 10.67], [8.73, 10.02, 11.76], [7.9, 11.44, 6.83], [4.31, 6.69, 11.04], [1.35, 0.55, 0.36], [1.77, 9.71, 6.81], [3.1, 1.58, 2.03], [9.12, 5.4, 9.4], [3.91, 7.94, 4.44], [12.35, 10.32, 8.8], [3.42, 7.15, 8.72], [6.15, 3.02, 8.4], [10.8, 1.76, 10.66], [7.73, 7.41, 9.16], [13.3, 13.21, 2.76], [12.81, 11.4, 1.06], [7.68, 0.22, 4.7], [10.71, 5.67, 11.32], [0.45, 7.62, 6.12], [0.6, 7.43, 12.45], [10.14, 10.89, 4.25]], "Se": [[0.06, 6.23, 1.08], [1.28, 1.78, 11.8], [6.37, 7.92, 11.01], [1.7, 6.96, 4.25], [1.57, 5.19, 11.45], [9.55, 8.86, 9.66], [12.2, 9.61, 3.66], [8.05, 11.7, 1.07], [3.09, 3.57, 3.55], [7.19, 4.22, 12.49], [9.8, 9.94, 6.46], [1.65, 5.82, 7.63], [2.7, 9.36, 8.99], [3.5, 10.19, 5.29], [13.15, 1.79, 1.63], [1.26, 10.15, 1.08], [11.4, 3.61, 12.38], [9.76, 0.45, 12.46], [3.89, 4.23, 0.32], [5.44, 0.93, 2.02], [8.45, 3.16, 9.21], [9.76, 6.78, 13.19], [6.29, 7.33, 0.96], [3.09, 8.11, 12.58], [10.91, 12.32, 9.18], [6.25, 10.61, 8.29], [6.97, 11.47, 4.62], [0.27, 10.45, 10.84], [4.75, 10.21, 1.98], [3.29, 12.82, 9.03], [0.3, 11.7, 7.02], [2.3, 13.1, 3.35], [9.28, 0.79, 3.05]]}}, "density": {"method": "The volume that VASP's r²SCAN+rVV10 gave after the learned potential's quench.", "known_error": "It was about 4% under the measured density in 32 chalcogenide glasses and films.", "g_per_cm3": 4.85}, "thermal_conductivity": {"method": "Calculated by the harmonic theory of Allen and Feldman, in r²SCAN+rVV10 without spin, by our plane-wave PAW DFT code. That relaxed the cell's atoms again at its volume, to 0.003 eV/Å, and found its force constants by perturbation theory, at 300 eV and Γ. They were interpolated to 4×4×4 wavevectors. The long-ranged forces of the Born charges are left out in this cell, and the levels there are smeared by 0.05 eV. A mode's diffusivity sums its couplings to the others by the heat flux, and we gave that sum's delta function a Gaussian's standard deviation of 0.47 meV, which is four spacings of the lower half of the modes. The modes have Bose–Einstein statistics, and the structure is frozen at every temperature. Anharmonicity, the long free paths of sound waves, any electrons' heat and a film's interfaces are left out.", "known_error": "It usually reads low, and it failed its check on changes. For about 35 chalcogenide glasses and films at room temperature, it gave a median of about 0.75 of the measured value, and 0.6 to 1.15 for eight in ten. Most bulk selenides read about 0.7, as did Ge₂Sb₂Te₅, the best-measured film, while one laboratory's films and two Te-rich glasses mostly read high. It followed the changes among bulk Ge–Ga–Se glasses, but among like tellurides it did worse than assuming none. Other temperatures are unchecked, and many such glasses soften or crystallise below 600 K.", "at_300_k_w_per_m_k": 0.211, "along_x_y_and_z_at_300_k_w_per_m_k": [0.19, 0.234, 0.21], "by_temperature_w_per_m_k": {"100 K": 0.186, "150 K": 0.2, "200 K": 0.206, "250 K": 0.209, "300 K": 0.211, "400 K": 0.213, "500 K": 0.214, "600 K": 0.214}, "notes_on_the_results": {"cautions": ["Its response to a field was very uneven, or off by over 10% by the program's estimate, so it was run again without the field."]}}, "run_times": ["r²SCAN+rVV10 relaxation, perturbation theory with a field and Allen–Feldman sums in our DFT code (97 atoms): 1,110 s on 16 vCPUs (AMD EPYC).", "r²SCAN+rVV10 relaxation, perturbation theory and Allen–Feldman sums in our DFT code (97 atoms): 653 s on 16 vCPUs (AMD EPYC)."]}